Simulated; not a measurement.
{"formula": "C18H16AuCl2N2P", "space_group": "P-1", "property": "Mössbauer parameters", "of": {"nucleus": "197Au"}, "method": {"name": "r²SCAN+rVV10", "program": "dft", "known_error": "Those of linear gold(I) were 11 to 38% too small, and those of square-planar gold(III) up to 1.9 mm/s off, most of all where the measured one is near zero."}, "notes": ["Spin–orbit coupling is left out, which can move the gradients at and beside Au. In our tests it moved some heavy elements' by next to nothing, and Bi's in Bi₂Se₃ by over half.", "The line was fitted to shifts from −1.47 to +2.45 mm/s, so one outside that range may be further off.", "The remaining notes are on the crystal's structure and ground state.", "In a crystal of molecules, the gap in r²SCAN+rVV10 was typically 35 to 45% narrower than by G₀W₀ in our tests."], "structure": {"cell": {"a": 8.987, "b": 9.762, "c": 11.22, "alpha": 102.45, "beta": 110.83, "gamma": 96.27}, "sites": [["N", "2i", 0.1137, 0.1934, 0.0458], ["N", "2i", 0.1595, 0.9887, 0.9322], ["H", "2i", 0.0318, 0.7217, 0.5282], ["H", "2i", 0.0059, 0.3587, 0.1012], ["H", "2i", 0.0165, 0.3996, 0.3161], ["H", "2i", 0.0282, 0.1253, 0.0579], ["H", "2i", 0.1172, 0.3948, 0.0061], ["H", "2i", 0.1591, 0.883, 0.4677], ["H", "2i", 0.1648, 1.0068, 0.2986], ["H", "2i", 0.2092, 0.6362, 0.4461], ["H", "2i", 0.1821, 0.1714, 0.6077], ["H", "2i", 0.2117, 0.8054, 0.8369], ["H", "2i", 0.2279, 0.8861, 0.1098], ["H", "2i", 0.2816, 0.6419, 0.088], ["H", "2i", 0.3094, 0.3295, 0.9506], ["H", "2i", 0.4501, 0.2035, 0.8228], ["H", "2i", 0.4483, 0.1875, 0.5848], ["H", "2i", 0.5, 0.3149, 0.4306], ["Au", "2i", 0.4731, 0.5529, 0.7856], ["C", "2i", 0.0844, 0.2846, 0.4626], ["C", "2i", 0.1121, 0.3537, 0.3744], ["C", "2i", 0.1156, 0.3432, 0.0833], ["C", "2i", 0.1827, 0.8286, 0.3832], ["C", "2i", 0.187, 0.8988, 0.2889], ["C", "2i", 0.1893, 0.133, 0.9684], ["C", "2i", 0.2117, 0.69, 0.3715], ["C", "2i", 0.2046, 0.2245, 0.5384], ["C", "2i", 0.2223, 0.8309, 0.1826], ["C", "2i", 0.2356, 0.9216, 0.862], ["C", "2i", 0.2463, 0.6215, 0.2647], ["C", "2i", 0.252, 0.6932, 0.1705], ["C", "2i", 0.2622, 0.3644, 0.3622], ["C", "2i", 0.2921, 0.2141, 0.9279], ["C", "2i", 0.3427, -0.0053, 0.8228], ["C", "2i", 0.3698, 0.1436, 0.8548], ["C", "2i", 0.3541, 0.2347, 0.5267], ["C", "2i", 0.3832, 0.3054, 0.4394], ["P", "2i", 0.2921, 0.4441, 0.2394], ["Cl", "2i", 0.2385, 0.5347, 0.828], ["Cl", "2i", 0.4392, 0.8999, 0.7333]], "relaxed_in": "r²SCAN+rVV10", "starting_structure": "a measured one from the Crystallography Open Database"}, "values": {"sites": {"Au": {"isomer_shift_mm_per_s": null, "quadrupole_splitting_mm_per_s": -6.07, "Vzz_1e21_V_per_m2": -57.1, "asymmetry": 0.13, "Vzz_axis": "along its bonds to Cl and P"}}}, "ground_state": {"method": "r²SCAN+rVV10", "program": "dft", "energy_above_hull_meV_per_atom": 232, "magnetic_order": "none"}, "notes_on_the_results": {"notes": ["The parameters are for atoms at rest. Velocities are for the γ ray of 77.3 keV. The splitting has the sign of eQVzz, for the ground level's tabulated quadrupole moment Q of +547 mb (Stone, IAEA, INDC(NDS)-0833, 2021).", "At Au the isomer shift comes out as +3.61 mm/s.", "By Löwdin's projections in the DFT code, Au's d orbitals hold 9.66 electrons, and dxy + dx²−y² − (dxz + dyz)/2 − dz² is +0.26, with z along the axis of Vzz. These counts move charge from anions to cations, so they compare only between sites with like neighbours, and to about 0.03 electron. A positive imbalance makes Vzz more positive, but uneven p orbitals, which aren't counted, often outweigh it.", "The isomer shift is against a source in Pt, from the density at the nucleus by a straight line that is fitted to the measured shifts of 12 sites. It misses those by nearly a fifth of their range, so the shift isn't given as a value.", "The remaining notes are on the crystal's structure and ground state.", "Its volume ends 6% smaller than in the measured structure from which it began. The calculation leaves out thermal and zero-point expansion."]}, "run_times": {"this_property": ["r²SCAN+rVV10 single point with electric field gradients (80 atoms, 48 k-points): 2.5 min on 4 vCPUs (Intel Xeon).", "r²SCAN+rVV10 single point (80 atoms, 48 k-points): 1.7 min on 16 vCPUs (Intel Xeon).", "Together these used 37 vCPU-minutes."]}}